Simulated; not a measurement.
{"formula": "K2Sc2Bi2Se", "space_group": "I4/mmm", "property": "band gap", "method": {"name": "HSE06, without phonons or spin–orbit coupling, but for the values that name the coupling", "program": "dft", "known_error": "In our tests HSE06 closed several narrow gaps, of up to 0.3 eV, and an optical one of 0.75 eV. A zero can also be false where the real crystal has a lower symmetry."}, "notes": ["The calculation keeps the crystal's symmetry, so it could miss a gap that needs orbitals or charges to order, or atoms to pair."], "values": {"band_gap_eV": 0.0, "band_gap_with_spin_orbit_eV": 0.0}, "structure": {"cell": {"a": 5.074, "c": 17.761}, "sites": [["K", "4e", 0, 0, 0.1817], ["Sc", "4c", 0, 0.5, 0], ["Bi", "4e", 0, 0, 0.3898], ["Se", "2a", 0, 0, 0]], "relaxed_in": "r²SCAN+rVV10", "starting_structure": "a calculated one from the Alexandria database"}, "ground_state": {"method": "r²SCAN+rVV10", "program": "dft", "energy_above_hull_meV_per_atom": 38, "band_gap_eV": 0.0, "band_gap_with_spin_orbit_eV": 0.0, "magnetic_order": "none"}, "notes_on_the_results": {"notes": ["The valence and conduction bands overlap, by at least 0.55 eV.", "When HSE06 is made self-consistent with spin–orbit coupling, any gap is still under 0.05 eV.", "The remaining notes are on the crystal's structure and ground state.", "Spin–orbit coupling takes the ground state's density of states at the Fermi level from 0.18 to 0.11 per eV per atom."]}, "run_times": {"this_property": ["HSE06 single point with band energies (7 atoms, 64 k-points, bands at 4 k-points): 18 s on 16 vCPUs (AMD EPYC).", "HSE06+SOC single point with band energies (7 atoms, 64 k-points, bands at 2 k-points): 3.9 min on 16 vCPUs (Intel Xeon).", "Together these used 67 vCPU-minutes."]}}